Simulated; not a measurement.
{"formula": "Rb2InMoF6", "space_group": "Fm-3m", "property": "effective masses", "method": {"name": "r²SCAN+U without spin–orbit coupling or phonons, as the bare bands' conductivity masses, averaged over each edge's carriers at 300 K", "program": "The DFT code and BoltzTraP2 26.3.1", "known_error": "We have no test on magnets, whose masses depend strongly on the functional and the U."}, "notes": ["The distance to the next band is the least at one k-point, among the states within 0.1 eV of the edge.", "Spin–orbit coupling on its heavy atoms can change the masses markedly.", "The moments are held in their order, which a real crystal may have lost at 300 K. Another order, even of nearly the same energy, can halve or double a heavy mass.", "These masses can depend strongly on the U, and with the same U two codes differed by a quarter in one of our tests. Real carriers in such a crystal may hop as small polarons, which are left out.", "The remaining notes are on the crystal's structure and ground state.", "The gap in r²SCAN+U may be too narrow, but a U on Mo or W can also open a gap in a crystal that is really a metal.", "r²SCAN+U can choose the wrong magnetic order, or give one to a crystal that really has none."], "caution": "The crystal's structure or ground state is in some doubt; see the notes after the results.", "values": {"electron_mass_mₑ": 0.87, "electron_density_of_states_mass_mₑ": 3.2, "effective_density_of_conduction_states_at_300_K_per_cm3": 1.4e+20, "distance_to_the_next_conduction_band_of_its_spin_eV": 0.02, "hole_mass_mₑ": 1.1, "hole_density_of_states_mass_mₑ": 2.6, "effective_density_of_valence_states_at_300_K_per_cm3": 1.1e+20, "distance_to_the_next_valence_band_of_its_spin_eV": 0.27}, "structure": {"cell": {"a": 9.225}, "sites": [["Rb", "8c", 0.25, 0.25, 0.25], ["In", "4a", 0, 0, 0], ["Mo", "4b", 0.5, 0.5, 0.5], ["F", "24e", 0.2764, 0, 0]], "relaxed_in": "r²SCAN+U (U = 2.7 eV on Mo)", "starting_structure": "a calculated one from the Alexandria database"}, "ground_state": {"method": "r²SCAN+U", "program": "dft", "energy_above_hull_meV_per_atom": 78, "magnetic_order": "antiferromagnetic"}, "notes_on_the_results": {"notes": ["The magnetic cell is twice as large as the crystal's primitive cell. That folds the bands, so the next band can be the same one, brought from another wavevector.", "The remaining notes are on the crystal's structure and ground state.", "The lowest calculated mixture of competing phases rests on the fitted energy of Mo, with which that metal's compounds are usually off by 0.1 eV for each of its atoms, and seldom by over 0.3. Alloys and other metal-rich compounds of Mo are left out in r²SCAN+U, and one of them might lower the mixture."]}, "run_times": {"this_property": ["r²SCAN+U single point with band energies, 6 runs (20 atoms, 108 k-points, spin-polarised): from 5 s (bands at 1 k-point) to 3.3 min (bands at 320 k-points) on 16 vCPUs, summing to 5.3 min.", "BoltzTraP2, band interpolation and Boltzmann transport (20 atoms, 18 bands, 427 irreducible k-points): 6 s on 4 vCPUs (AMD EPYC).", "Together these used 85 vCPU-minutes."]}}